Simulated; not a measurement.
{"formula": "YbRe3O12", "space_group": "P6_3/m", "property": "magnetic ground state among collinear orders", "method": {"name": "r²SCAN", "program": "dft", "known_error": "On compounds of Ce, Yb and the actinides in our tests, it told rightly whether a magnet has a net moment or is an antiferromagnet in 29 of 41, and gave moments to 30 of 43 that have no magnetic order. Its competing phases and elements may have used any of our builds. Put on one zero, their energies agreed within 0.13 meV per atom in nine of ten, but about one magnetic run in fifty ended in another state."}, "notes": ["The moments are spins alone, and a site's is that within a sphere whose radius is about 0.4 of its atom's shortest bond.", "The values with spin–orbit coupling rest on a further run, with no atom moved and the spins started along c. All the others leave it out.", "r²SCAN binds trivalent Yb too weakly, by about 0.6 eV for each Yb atom beyond its usual error, and divalent YbCl₂ by 0.4, in our tests against measurement. It also puts Yb's filled 4f levels too high, which narrows the gap of a compound of divalent Yb or closes it.", "Beside the open 4f shell of trivalent Ce, Eu or Yb, the gap in r²SCAN usually opens at the 4f levels, and was 4 to 8 times too narrow in our tests on five oxides.", "With spin–orbit coupling a gap in r²SCAN is usually too narrow, so it needn't be nearer the real one than the gap without."], "caution": "Some of these results are doubtful; see the notes after them.", "values": {"magnetic_order": "ferromagnetic", "kind_of_order_is_decided_in_this_method": false, "net_moment_μB_per_formula_unit": 1.0, "magnetisation_T": 0.045, "site_moments_μB": {"Yb": 0.96}, "with_spin_orbit": {"sizes_of_spin_moments_μB": {"Yb": 0.88}, "net_spin_moment_μB_per_formula_unit": 0.91}, "without_it_on_the_same_k_points": {"sizes_of_spin_moments_μB": {"Yb": 0.96}, "net_spin_moment_μB_per_formula_unit": 1.0}, "list_of_orders_from_another_structure_or_filling": [{"order": "spins opposed in none of the Yb–Yb pairs at 6.04 Å and 1/3 at 6.51 Å", "energy_meV_per_magnetic_atom": -267}, {"order": "spins opposed in none of the Yb–Yb pairs at 6.04 Å and 2/3 at 6.51 Å", "energy_meV_per_magnetic_atom": -267}, {"order": "spins opposed in all of the Yb–Yb pairs at 6.04 Å and half at 6.51 Å", "energy_meV_per_magnetic_atom": -238}, {"order": "parallel spins", "energy_meV_per_magnetic_atom": 0}]}, "structure": {"cell": {"a": 9.995, "c": 6.041}, "sites": [["Yb", "2c", "1/3", "2/3", 0.25], ["Re", "6h", 0.3969, 0.0922, 0.25], ["O", "6h", 0.1073, 0.4008, 0.25], ["O", "6h", 0.2754, 0.165, 0.25], ["O", "12i", 0.1576, 0.6427, 0.5169]], "relaxed_in": "r²SCAN", "starting_structure": "a calculated one from the Materials Project"}, "ground_state": {"method": "r²SCAN", "program": "dft", "energy_above_hull_meV_per_atom": 0}, "notes_on_the_results": {"notes": ["By their coarse meshes of k-points, the list's energies can be several meV off.", "The magnetic order is undecided, since the lowest states are too close to rank with confidence. One of them has opposed spins and no net moment, and the values are for another.", "This is the lowest state found from six collinear starts. The list's distances and energies, per Yb, are from rougher runs with fewer k-points, on the structure to which parallel spins first relaxed. With the two compared states relaxed and with the full k-points, the best other state lies within 0.1 meV per Yb of it. The list leaves out the state without moments, which lies at +467.", "Parallel spins gain 272 meV per Yb by a distortion that changes the crystal's symmetry, to which an opposed order led, and the comparison allows for that. Much of that gain may come from another filling of the f orbitals, and not from the atoms' moves.", "A distortion to a lower symmetry shifts atoms by up to 0.02 Å, which is averaged out in the structure that is given. Before that averaging, Yb has 9 O at 2.30 to 2.51 Å.", "The list is from before parallel spins gained 272 meV per Yb, so its differences hold much of that gain, and aren't couplings of the spins.", "The ground state's band edges weren't searched for again with spin–orbit coupling, so its gap with that may be too wide."]}}